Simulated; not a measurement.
{"formula": "V7Ni6", "space_group": "R-3m", "property": "electric field gradients and quadrupole couplings", "method": {"name": "r²SCAN", "program": "our DFT code", "known_error": "In our tests on 74 crystals, none a known magnet or with a U, 83 quadrupole couplings lay typically 10% from the measured ones, but small ones can be far off, and in four salts with nearly degenerate d orbitals Fe's Mössbauer splittings were mostly 1.6 to 3 times too large."}, "notes": ["The gradients are for atoms at rest. Vzz is the tensor's principal value of largest size. A coupling is the size of eQVzz/h, for the isotope's tabulated quadrupole moment Q (Stone, IAEA, INDC(NDS)-0833, 2021). A site's number counts its element's sites in the structure's order.", "The gradient at Ni is less sure than the known error says. In our repeats of gradients over 0.3 × 10²¹ V/m² that passed our other checks, our DFT code's and VASP's sizes differed by over a quarter at 17 of 48 sites of Ni and 12 of 44 of Ir, against 4% of all others.", "The gradients are those of the magnetic state, whose order, uneven filling of the orbitals or slight distortion can give a site a gradient or an asymmetry that the structure's symmetry forbids. Where it makes a site's atoms differ, the largest is given. An NQR line leaves out the hyperfine field of that order, which would split it.", "The remaining notes are on the crystal's structure and ground state.", "r²SCAN can give a metal moments that are too large, or that the real one lacks, and can choose the wrong order.", "r²SCAN's large moments on V made several metals' volumes over 5% too large in our tests."], "caution": "Some of these results are doubtful; see the notes after them.", "structure": {"cell": {"a": 4.665, "c": 25.034}, "sites": [["V", "3a", 0, 0, 0], ["V", "6c", 0, 0, 0.1639], ["V", "6c", 0, 0, 0.349], ["V", "6c", 0, 0, 0.4541], ["Ni", "18h", 0.1646, 0.8354, 0.7446]], "relaxed_in": "r²SCAN", "starting_structure": "a calculated one from the Open Quantum Materials Database"}, "values": {"sites": {"V1": {"Vzz_1e21_V_per_m2": -2.75, "asymmetry": 0.0, "Vzz_axis": "along c", "isotope": "51V", "quadrupole_coupling_size_MHz": 3.46, "highest_NQR_line_MHz": 0.742}, "V2": {"Vzz_1e21_V_per_m2": -2.39, "asymmetry": 0.0, "Vzz_axis": "along c", "isotope": "51V", "quadrupole_coupling_size_MHz": 3.0, "highest_NQR_line_MHz": 0.643}, "V3": {"Vzz_1e21_V_per_m2": -0.94, "asymmetry": 0.0, "Vzz_axis": "along c (towards a neighbouring V)", "isotope": "51V", "quadrupole_coupling_size_MHz": 1.19, "highest_NQR_line_MHz": 0.254}, "V4": {"Vzz_1e21_V_per_m2": -0.85, "asymmetry": 0.0, "Vzz_axis": "along c (towards a neighbouring V)", "isotope": "51V", "quadrupole_coupling_size_MHz": 1.07, "highest_NQR_line_MHz": 0.229}, "Ni": {"Vzz_1e21_V_per_m2": 0.81, "asymmetry": 0.48, "isotope": "61Ni", "quadrupole_coupling_size_MHz": 3.17, "highest_NQR_line_MHz": 1.64}}}, "ground_state": {"method": "r²SCAN", "program": "our DFT code", "energy_above_hull_meV_per_atom": 27, "magnetic_order": "antiferromagnetic"}, "notes_on_the_results": {"notes": ["By Löwdin's projections, V1's d orbitals hold 4.08 electrons, and dxy + dx²−y² − (dxz + dyz)/2 − dz² is −0.02, with z along the axis of Vzz; V2's d orbitals hold 3.94 electrons, and dxy + dx²−y² − (dxz + dyz)/2 − dz² is +0.05, with z along the axis of Vzz; V3's d orbitals hold 3.93 electrons, and dxy + dx²−y² − (dxz + dyz)/2 − dz² is −0.01, with z along the axis of Vzz. These counts move charge from anions to cations, so they compare only between sites with like neighbours, and to about 0.03 electron. A positive imbalance makes Vzz more positive, but uneven p orbitals, which aren't counted, often outweigh it.", "At Ni, a coarser mesh of k-points may change the gradient by up to a quarter, or by 0.04 × 10²¹ V/m² where it is small."]}, "run_times": {"this_property": ["Our DFT code, r²SCAN single point with electric field gradients, 2 runs (13 atoms, spin-polarised): 1.7 min (1,372 k-points) and 3.3 min (578 k-points) on 16 vCPUs.", "Our DFT code, r²SCAN single point (13 atoms, 578 k-points, spin-polarised): 4.3 min on 16 vCPUs (Intel Xeon).", "Together these used 2.5 vCPU-hours."]}}